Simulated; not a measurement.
{"formula": "C10H11NO2S", "space_group": "P-1", "property": "effective masses", "method": {"name": "r²SCAN+rVV10 without spin–orbit coupling or phonons, as the bare bands' conductivity masses, averaged over each edge's carriers at 300 K", "program": "The DFT code and BoltzTraP2 26.3.1"}, "notes": ["A carrier's mass is the harmonic mean over directions.", "The distance to the next band is the least at one k-point, among the states within 0.1 eV of the edge.", "A density-of-states mass gives the effective density of states at 300 K, and can lie under the conductivity mass where a band isn't parabolic.", "Coordinates of k are in the reciprocal axes of the conventional cell.", "The remaining notes are on the crystal's structure and ground state.", "In a crystal of molecules, the gap in r²SCAN+rVV10 was typically 35 to 45% narrower than by G₀W₀ in our tests."], "caution": "Some of these results are doubtful; see the notes after them.", "structure": {"cell": {"a": 5.707, "b": 7.936, "c": 11.135, "alpha": 72.95, "beta": 86.91, "gamma": 77.58}, "sites": [["C", "2i", 0.0478, 0.4443, 0.3393], ["C", "2i", 0.0763, 0.2231, 0.9436], ["C", "2i", 0.078, 0.1568, 0.3002], ["C", "2i", 0.1402, 0.8581, 0.6395], ["C", "2i", 0.17, 0.3091, 0.2889], ["C", "2i", 0.1673, 0.574, 0.5984], ["C", "2i", 0.2629, 0.7247, 0.5876], ["C", "2i", 0.3259, 0.0208, 0.7851], ["C", "2i", 0.3808, 0.4087, 0.9085], ["C", "2i", 0.4166, 0.1809, 0.8015], ["H", "2i", -0.0177, 0.1594, 0.8926], ["H", "2i", 0.0422, 0.651, 0.0522], ["H", "2i", 0.1148, 0.1364, 0.0395], ["H", "2i", 0.1219, 0.5624, 0.3307], ["H", "2i", 0.1753, 0.0472, 0.2658], ["H", "2i", 0.2625, 0.47, 0.5581], ["H", "2i", 0.2597, 0.5386, 0.8682], ["H", "2i", 0.341, 0.3198, 0.243], ["H", "2i", 0.3907, 0.3804, 1.0102], ["H", "2i", 0.4297, 0.7398, 0.5387], ["H", "2i", 0.4411, 0.588, 0.1307], ["O", "2i", 0.3184, 0.8874, 0.8717], ["O", "2i", 0.4011, 0.7824, 0.2557], ["N", "2i", 0.2947, 0.2654, 0.8804], ["S", "2i", 0.257, 0.0525, 0.6259]], "relaxed_in": "r²SCAN+rVV10", "starting_structure": "a measured one from the Crystallography Open Database"}, "values": {"electron_mass_mₑ": 14, "electron_masses_by_direction_mₑ": {"at 14° from c": 6.2, "at 22° from [110]": 30, "at 23° from the normal to the ac plane": 49}, "electron_density_of_states_mass_mₑ": 13, "effective_density_of_conduction_states_at_300_K_per_cm3": 1.2e+21, "conduction_bottom_at": "near k = (0.12, −0.1, 0.25)", "distance_to_the_next_conduction_band_eV": 0.05, "hole_mass_mₑ": 19, "hole_masses_by_direction_mₑ": {"at 4° from [011]": 12, "at 20° from a": 20, "at 19° from [1−11]": 36}, "hole_density_of_states_mass_mₑ": 17, "effective_density_of_valence_states_at_300_K_per_cm3": 1.7e+21, "valence_top_at": "near k = (0.42, 0.27, −0.32)", "distance_to_the_next_valence_band_eV": 0.0}, "ground_state": {"method": "r²SCAN+rVV10", "program": "dft", "energy_above_hull_meV_per_atom": 202, "magnetic_order": "none"}, "notes_on_the_results": {"notes": ["HSE06 puts the valence top at zone-boundary point k = (0.5, 0, 0), so the holes' masses may differ from these.", "The remaining notes are on the crystal's structure and ground state.", "Its volume ends 5% smaller than in the measured structure from which it began. The calculation leaves out thermal and zero-point expansion."], "on_the_method": {"known_error": "We have no test on crystals of molecules or on bands as narrow as its electrons' and holes', whose masses depend strongly on the functional, and whose real carriers often hop as small polarons."}}, "run_times": {"this_property": ["r²SCAN+rVV10 single point with band energies, 6 runs (50 atoms, 24 k-points): from 7 s (bands at 2 k-points) to 47 s (bands at 306 k-points) on 16 vCPUs, summing to 2.3 min.", "BoltzTraP2, band interpolation and Boltzmann transport (50 atoms, 8 bands, 375 irreducible k-points): 5 s on 4 vCPUs (Intel Xeon).", "Together these used 38 vCPU-minutes."]}}